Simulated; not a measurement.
{"formula": "TiNi4Ir", "space_group": "C2/m", "property": "magnetic moments under pressure", "method": {"name": "r²SCAN, from cells of slightly less and more volume with the shape and atoms relaxed, at 0 K", "program": "dft", "known_error": "In our tests of r²SCAN on three strongly magnetic metals, the net moment's fall with pressure was within 12% of the measured one in two of them, but three times too small in YFe₂, and in 29 crystals whose d ln m/d ln V was 1 or more, another meta-GGA found no magnetic order in half, and typically differed by a factor of two in the rest."}, "notes": ["The values leave out spin–orbit coupling."], "caution": "The crystal's structure or ground state is in some doubt; see the notes after the results.", "structure": {"cell": {"a": 4.424, "b": 7.673, "c": 4.397, "beta": 108.63}, "sites": [["Ti", "2a", 0, 0, 0], ["Ni", "4g", 0, 0.3327, 0], ["Ni", "4h", 0, 0.1723, 0.5], ["Ir", "2d", 0, 0.5, 0.5]], "relaxed_in": "r²SCAN", "starting_structure": "a calculated one from the Alexandria database"}, "values": {"log_moment_slope_with_log_volume": null, "hydrostatic_bulk_modulus_GPa": 230}, "ground_state": {"method": "r²SCAN", "program": "dft", "energy_above_hull_meV_per_atom": 83, "magnetic_order": "ferromagnetic", "kind_of_order_is_decided_in_this_method": false}, "notes_on_the_results": {"notes": ["With 2% less and more volume (steps of 0.02 in ln V), and the shape and atoms relaxed, in the same magnetic order, the pressure changes by +4.78 and −4.43 GPa, which is a bulk modulus of 230 GPa. Each 1% of volume changes a by 0.36%, b by 0.33% and c by 0.34%, and the angles too.", "The moments are lost when squeezed, so no slope is given. From the squeezed cell to the stretched one, the integral of the spin density's size is 0.000, 0.150 and 0.198 μB per atom.", "The remaining notes are on the crystal's structure and ground state.", "The magnetic order is undecided, since the lowest states are too close to rank with confidence. DFT often gives a metal weak moments that the real one lacks, so this one's may not be real.", "The moments vanish in a run with spin–orbit coupling, so the magnetic order that is given may exist only without it."]}, "run_times": {"this_property": ["r²SCAN relaxation in a fixed cell, 11 runs (6 atoms, 11×11×11 k-mesh, spin-polarised): from 22 s to 79 s (both of those: 3 steps) on 16 vCPUs, summing to 6.6 min."]}}